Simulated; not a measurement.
{"formula": "BiNb6S8", "space_group": "P-3", "property": "magnetic ground state among collinear orders", "method": {"name": "r²SCAN", "program": "dft", "known_error": "On metals with no moment on V to Ni or in an f shell in our tests, it told rightly whether a magnet has a net moment or is an antiferromagnet in 4 of 7, gave moments to 7 of 18 that have no magnetic order, and made weak magnets' moments several times too large. Its competing phases and elements may have used any of our builds. Put on one zero, their energies agreed within 0.13 meV per atom in nine of ten, but about one magnetic run in fifty ended in another state."}, "notes": ["The moments are spins alone, and a site's is that within a sphere whose radius is about 0.4 of its atom's shortest bond.", "The values with spin–orbit coupling rest on a further run, with no atom moved and the spins started along c. All the others leave it out."], "caution": "Some of these results are doubtful; see the notes after them.", "values": {"magnetic_order": "antiferromagnetic", "kind_of_order_is_decided_in_this_method": false, "net_moment_μB_per_formula_unit": 0.0, "site_moments_μB": {"Bi": [0.33, -0.33]}, "with_spin_orbit": {"sizes_of_spin_moments_μB": {"Bi": 0.0}}, "without_it_on_the_same_k_points": {"sizes_of_spin_moments_μB": {"Bi": 0.22}}, "list_of_orders": [{"order": "the ground state's order (spins opposed in all of the Bi–Bi pairs at 3.37 Å and none at 9.67 Å)", "energy_meV_per_magnetic_atom": -0.3}, {"order": "no moments", "energy_meV_per_magnetic_atom": 0}]}, "structure": {"cell": {"a": 9.692, "c": 3.362}, "sites": [["Bi", "1a", 0, 0, 0], ["Nb", "6g", 0.1109, 0.4864, 0.2493], ["S", "2d", "1/3", "2/3", 0.7495], ["S", "6g", 0.056, 0.7132, 0.2499]], "relaxed_in": "r²SCAN", "starting_structure": "a calculated one from the Materials Project"}, "ground_state": {"method": "r²SCAN", "program": "dft", "energy_above_hull_meV_per_atom": 84}, "notes_on_the_results": {"notes": ["By their coarse meshes of k-points, the list's energies can be several meV off.", "The magnetic order is undecided, since the lowest states are too close to rank with confidence. The values are for one of them. Spins are opposed in all of the Bi–Bi pairs at 3.36 Å. The spins form alternating (001) layers, 3.4 Å apart. Only some starts reach its moments, and DFT often gives such a metal moments that the real one lacks, so this one's may not be real.", "This is the lowest state found from seven collinear starts. The list's distances and energies, per Bi, are from rougher runs with fewer k-points, on the structure relaxed from parallel spins. With the two compared states relaxed and with the full k-points, this state lies 3.4 meV per Bi below the state without moments.", "Spin–orbit coupling takes the ground state's density of states at the Fermi level from 0.33 to 0.20 per eV per atom.", "The moments vanish in a run with spin–orbit coupling, so the magnetic order that is given may exist only without it."]}}